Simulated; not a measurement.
{"formula": "CsDyMo2O8", "space_group": "P2/c", "property": "dielectric response", "method": {"name": "r²SCAN perturbation theory, at 0 K", "program": "our DFT code", "known_error": "In our tests against measurements, in r²SCAN, electronic permittivities under 5, in transition metals' compounds, were typically 10% off (4 crystals), and static ones under 20 were 4% off (85, mostly measured at room temperature); in oxides with 4f in the core, three electronic ones were within 7% and four static ones under 30 were 1 to 22% off."}, "notes": ["The indices and the reflectance, at normal incidence, hold well below the gap and above the vibrations, and the polarisability is by Clausius and Mossotti's relation. A single permittivity is a mean over directions, and the single index and the reflectance follow from the mean electronic permittivity. The principal indices are listed lowest first, and the birefringence is their spread.", "Tensors have x along a and y in the plane of a and b, and a Born tensor is that of the atom at its site's listed position, with a row for each direction of the field. An element's sites are numbered in the structure's order.", "The listed frequencies are harmonic, at Γ and transverse, with each degenerate set given once. Stability away from Γ wasn't calculated.", "The remaining notes are on the crystal's structure and ground state.", "Dy is calculated as trivalent, with its 4f electrons held in the core, so their moment and levels are left out. Its PAW file is pslibrary's, regenerated with an added f projector that was set by agreement with VASP.", "The gap in r²SCAN is usually too narrow, but the 4f levels that are left out, above all Pr's and Tb's, can really lie inside a wide gap, and make the real one narrower still."], "values": {"static_permittivity": 10.4, "electronic_permittivity": 3.45, "ionic_permittivity": 6.94, "refractive_index": 1.86, "principal_refractive_indices": [1.82, 1.865, 1.884], "birefringence": 0.063, "reflectance_below_the_gap": 0.09, "electronic_polarisability_Å3_per_formula_unit": 20.8, "static_permittivity_tensor": [[8.01, 0, 0.03], [0, 10.7, 0], [0.03, 0, 12.5]], "electronic_permittivity_tensor": [[3.31, 0, 0.01], [0, 3.48, 0], [0.01, 0, 3.55]], "born_charges_e": [{"site": "Cs", "mean": 1.5, "tensor": [[1.87, 0, 0.01], [0, 1.43, 0], [0.05, 0, 1.19]]}, {"site": "Dy", "mean": 4.19, "tensor": [[3.26, 0, -0.06], [0, 5.21, 0], [-0.03, 0, 4.1]]}, {"site": "Mo", "mean": 4.42, "tensor": [[4.05, -0.36, 0.03], [0.27, 4.11, 0.01], [0, -0.02, 5.1]]}, {"site": "O1", "mean": -1.51, "tensor": [[-2.63, -0.91, -0.11], [-0.89, -1.04, -0.02], [-0.12, -0.02, -0.85]]}, {"site": "O2", "mean": -1.87, "tensor": [[-1.14, 0.38, 0.35], [0.51, -1.92, -1.08], [0.5, -1.17, -2.55]]}, {"site": "O3", "mean": -1.85, "tensor": [[-0.97, 0.32, -0.23], [0.41, -1.9, 1.12], [-0.37, 1.2, -2.67]]}, {"site": "O4", "mean": -2.04, "tensor": [[-1.87, 1.0, -0.01], [1.27, -2.57, 0.07], [-0.02, 0.06, -1.68]]}], "infrared_active_frequencies_cm-1": [49, 50, 66, 93, 103, 108, 129, 129, 162, 170, 170, 177, 188, 227, 248, 262, 301, 318, 357, 379, 381, 386, 405, 443, 458, 704, 727, 766, 833, 854, 880, 930, 930], "permittivity_that_each_adds": [0.58, 0.29, 1.12, 1.12, 0.0, 0.27, 0.85, 0.06, 0.7, 0.04, 0.23, 0.03, 0.02, 0.01, 0.18, 0.0, 0.0, 0.08, 0.17, 0.04, 0.1, 0.0, 0.01, 0.05, 0.0, 0.26, 0.1, 0.35, 0.1, 0.12, 0.0, 0.05, 0.0], "other_optical_frequencies_cm-1": [36, 43, 59, 71, 78, 88, 98, 122, 124, 128, 138, 138, 160, 204, 216, 224, 248, 272, 318, 331, 354, 355, 359, 372, 397, 400, 415, 426, 730, 744, 757, 826, 871, 878, 949, 970], "highest_polar_longitudinal_frequency_cm-1": 966}, "structure": {"cell": {"a": 9.664, "b": 5.029, "c": 7.977, "beta": 93.07}, "sites": [["Cs", "2e", 0, 0.062, 0.25], ["Dy", "2f", 0.5, 0.9987, 0.25], ["Mo", "4g", 0.3066, 0.479, 0.4871], ["O", "4g", 0.1423, 0.3879, 0.9741], ["O", "4g", 0.3162, 0.2596, 0.3132], ["O", "4g", 0.3161, 0.2635, 0.6639], ["O", "4g", 0.4343, 0.2494, 0.9958]], "relaxed_in": "r²SCAN", "starting_structure": "a calculated one from the Materials Project"}, "ground_state": {"method": "r²SCAN", "program": "our DFT code", "energy_above_hull_meV_per_atom": 0, "magnetic_order_without_4f_moments": "none"}, "notes_on_the_results": {"notes": ["Of the 6.94 that the ions add to the mean permittivity, 1.12 comes from the vibration at 66 cm⁻¹ (kinetic energy 73% Cs and 14% O), 1.12 from that at 93 cm⁻¹ (89% O) and 0.85 from that at 129 cm⁻¹ (60% Dy, 23% Mo and 17% O). The lowest vibration that adds 0.1 or more is at 49 cm⁻¹ (78% Cs), and adds 0.58. The polar vibrations' mean frequency, weighted by what each adds and taken over inverse squares, is 90 cm⁻¹.", "The lowest optical vibration's kinetic energy is 96% Cs, and the highest one's 86% O and 14% Mo.", "The structure's symmetry forbids piezoelectricity."]}, "run_times": {"this_property": ["Our DFT code, r²SCAN DFPT Γ-point phonons, permittivity and Born charges with their ground state (24 atoms, 32 k-points): 16 min on 16 vCPUs (AMD EPYC)."]}}